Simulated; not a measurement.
{"formula": "La2Si2O7", "space_group": "P-1", "property": "surface energy and band edges", "of": {"face": "(0 1 0)", "termination": "O, with SiO at 0.11 Å beneath it as cut"}, "method": {"name": "r²SCAN on a slab, with HSE06 for the band edges that are marked so", "program": "dft", "known_error": "In our tests on ten faces, ionisation energies were on average 0.4 eV off in HSE06 and 0.8 in r²SCAN, and up to 1.1 and 1.7 too low (MgO), and seven faces' affinities 0.3 and 0.4 eV off on average, and up to 0.9 and 1.2; the surface energy is untested."}, "notes": ["The band edges are the crystal's own, and leave out the face's states in the gap.", "The cut breaks 11.7 La–O (2.55 to 2.83 Å) and 2.3 Si–O (1.60 Å) bonds per nm², for the two new faces together.", "The slab is bare and stoichiometric. A learned potential (PET-OMat) chose its cut and starting positions, from which r²SCAN relaxed it, with its middle held. A reconstruction may have been missed.", "The remaining notes are on the crystal's structure and ground state.", "The gap in r²SCAN is typically 20 to 30% too narrow, by our tests."], "caution": "Some of these results are doubtful; see the notes after them.", "values": {"surface_energy_J_per_m2": 0.86, "ionisation_energy_eV": 7.17, "electron_affinity_eV": 1.8, "ionisation_energy_hse06_eV": 7.95, "electron_affinity_hse06_eV": 1.1, "gap_at_face_eV": 4.48, "filled_surface_states_above_valence_top_eV": 0.37, "empty_surface_states_below_conduction_bottom_eV": 0.53, "tensile_surface_stress_averaged_over_directions_N_per_m": 1.9, "outer_atoms_move_out_from_slab_middle_A": {"O": 0.24}}, "structure": {"cell": {"a": 6.821, "b": 6.875, "c": 12.517, "alpha": 82.84, "beta": 88.3, "gamma": 88.88}, "sites": [["La", "2i", 0.0809, 0.3337, 0.1558], ["La", "2i", 0.2377, 0.7152, 0.3518], ["La", "2i", 0.3226, 0.2631, 0.8615], ["La", "2i", 0.3693, 0.8672, 0.6394], ["Si", "2i", 0.1625, 0.8141, 0.0885], ["Si", "2i", 0.1634, 0.1942, 0.4118], ["Si", "2i", 0.2268, 0.3956, 0.6068], ["Si", "2i", 0.4301, 0.7844, 0.8962], ["O", "2i", 0.0037, 0.3266, 0.9517], ["O", "2i", 0.0183, 0.8663, 0.6546], ["O", "2i", 0.0608, 0.9815, 0.15], ["O", "2i", 0.0766, 0.4155, 0.7086], ["O", "2i", 0.0926, 0.2833, 0.5242], ["O", "2i", 0.2937, 0.6384, 0.8385], ["O", "2i", 0.2974, 0.3521, 0.3363], ["O", "2i", 0.2995, 0.9035, 0.9827], ["O", "2i", 0.3035, 0.5971, 0.5423], ["O", "2i", 0.3086, 0.6699, 0.1656], ["O", "2i", 0.3072, 0.0053, 0.447], ["O", "2i", 0.3804, 0.3151, 0.045], ["O", "2i", 0.4026, 0.2505, 0.6531], ["O", "2i", 0.4885, 0.9622, 0.804]], "relaxed_in": "r²SCAN", "starting_structure": "a measured one from the Crystallography Open Database", "slab": {"atoms": 132, "thickness_A": 20.5, "surface_cell": {"a": 6.82, "b": 12.52, "gamma": 91.7}}}, "ground_state": {"method": "r²SCAN", "program": "dft", "energy_above_hull_meV_per_atom": 0, "magnetic_order": "none"}, "notes_on_the_results": {"notes": ["Relaxing forms new Si–O bonds of 1.63 Å in place of severed ones.", "It moves O atoms by up to 2.1 Å, so the values are of a face that has rearranged, and may no longer end as it was cut.", "Another cut of this face gives 0.82 J/m²."]}, "run_times": {"this_property": ["The learned potential PET-OMat, first guess at the structure, which DFT may not use (44 atoms): 15 s on 4 vCPUs (Intel Xeon).", "The learned potential PET-OMat, screening and relaxations of candidate slabs, 4 runs: from 4.0 min (at most 128 atoms, 1 face) to 20 min (at most 200 atoms, 9 faces) on 16 vCPUs (AMD EPYC), summing to 39 min.", "r²SCAN relaxation in a fixed cell, 8 runs (cell with vacuum): from 2.9 min (44 atoms, 9 k-points, 5 steps) to 15 min (132 atoms, 6 k-points, 11 steps) on 16 vCPUs, summing to 61 min.", "r²SCAN single point, 15 runs: from 8 s (44 atoms, 18 k-points) to 1.9 min (132 atoms, 6 k-points, cell with vacuum) on 16 vCPUs, summing to 12 min.", "r²SCAN single point (44 atoms, 4 k-points, cell with vacuum): 69 s on 4 vCPUs (Intel Xeon).", "r²SCAN single point with band energies, 6 runs: from 9 s (44 atoms, 18 k-points, bands at 1 k-point) to 13 min (132 atoms, 6 k-points, bands at 17 k-points, cell with vacuum) on 16 vCPUs, summing to 38 min.", "HSE06 single point with band energies (44 atoms, 12 k-points, bands at 4 k-points): 7.3 min on 16 vCPUs (AMD EPYC).", "HSE06 single point (88 atoms, 2 k-points, cell with vacuum): 15 min on 32 vCPUs (AMD EPYC).", "HSE06 single point, 3 runs (cell with vacuum): from 10 min (44 atoms, 4 k-points) to 61 min (88 atoms, 2 k-points) on 16 vCPUs (AMD EPYC), summing to 1.8 h.", "Together these used 79 vCPU-hours.", "These runs were for 4 cuts of its faces together."]}}